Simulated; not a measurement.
{"formula": "CsNaReH9", "space_group": "Pnma", "property": "relaxed structure and formation energy", "method": {"name": "r²SCAN", "program": "dft", "known_error": "On compounds other than oxides and halides in our tests, it missed measured formation enthalpies by 0.06 eV per atom and volumes by 1.6% on average. Its competing phases and elements may have used any of our builds. Put on one zero, their energies agreed within 0.13 meV per atom in nine of ten, but about one magnetic run in fifty ended in another state."}, "notes": ["A learned potential took the relaxation's first steps, and DFT finished it. No distortion of lower symmetry was looked for, except any that an order of spins or orbitals brings, so the crystal may be unstable against one.", "The values with spin–orbit coupling rest on a further run, with no atom moved. All the others leave it out.", "The hull is built from a list of measured and predicted phases of these elements, in the same method. Most of those were relaxed by a learned potential and then loosely by DFT, which in a few left the potential's cell as it was.", "In our tests the cohesive energies of 22 transition metals missed by 0.4 eV per atom on average, and a compound carries its elements' errors in proportion.", "The formation energy leaves out zero-point energy, which matters with so much hydrogen.", "A label such as H1 counts that element's sites, in the structure's order.", "The formation energy is relative to bcc Cs, bcc Na, hcp Re and H₂ molecules.", "Our list of phases has no other structure of this formula, so none was compared.", "The gap in r²SCAN is typically 20 to 30% too narrow, by our tests.", "With spin–orbit coupling a gap in r²SCAN is usually too narrow, so it needn't be nearer the real one than the gap without."], "values": {"formation_energy_eV_per_atom": -0.311, "energy_above_hull_meV_per_atom": 0, "cohesive_energy_eV_per_atom": 2.84, "band_gap_eV": 5.51, "gap_is_direct": true, "least_direct_gap_eV": 5.51, "density_g_per_cm3": 4.07, "volume_Å3_per_atom": 11.93, "magnetic_order": "none", "formation_energy_with_spin_orbit_eV_per_atom": -0.304, "band_gap_with_spin_orbit_eV": 5.37, "least_direct_gap_with_spin_orbit_eV": 5.37, "dimensions_of_bonding": 3, "is_polar": false, "nearest_neighbours_Å": {"Re–H": 1.66, "Na–H": 2.45, "Cs–H": 3.02}, "neighbours": {"Cs": "16 H at 3.02 to 3.29 Å", "Na": "12 H at 2.45 to 2.93 Å", "Re": "9 H at 1.66 to 1.70 Å", "H1": "1 Re at 1.67 Å, 1 Na at 2.83 Å and 3 Cs (2 at 3.20 and 1 at 3.29 Å)", "H2": "1 Re at 1.68 Å and 1 Cs at 3.28 Å", "H3": "1 Re at 1.66 Å and 2 Cs at 3.17 Å", "H4": "1 Re at 1.70 Å, 2 Na at 2.47 and 2.48 Å and 1 Cs at 3.02 Å", "H5 and H6": "1 Re at 1.70 Å, 1 Na at 2.45 to 2.54 Å and 2 Cs at 3.11 to 3.13 Å"}, "shortest_distances_of_other_pairs_Å": {"Na–Re": 3.39}, "lowest_mixture_of_other_formulas": [{"formula": "Cs2ReH9", "space_group": "P-62m", "share_of_atoms": 0.5, "formation_energy_eV_per_atom": -0.325, "structure_is_by_analogy": true}, {"formula": "Na2ReH9", "space_group": "Pnma", "share_of_atoms": 0.5, "formation_energy_eV_per_atom": -0.275, "structure_is_by_analogy": true}], "energy_above_that_mixture_meV_per_atom": -11}, "structure": {"cell": {"a": 9.882, "b": 5.804, "c": 9.981}, "sites": [["Cs", "4c", 0.0074, 0.25, 0.1691], ["Na", "4c", 0.1337, 0.25, 0.5769], ["Re", "4c", 0.2926, 0.25, 0.8844], ["H", "4c", 0.1251, 0.25, 0.8606], ["H", "4c", 0.3454, 0.25, 0.0439], ["H", "4c", 0.3987, 0.25, 0.755], ["H", "8d", 0.0856, 0.5466, 0.4047], ["H", "8d", 0.217, 0.0366, 0.9732], ["H", "8d", 0.2498, 0.0457, 0.7705]], "relaxed_in": "r²SCAN", "before_relaxation": {"source": "a guess, made by putting other elements into another crystal's structure, and relaxing or resizing it with learned potentials", "space_group": "Pnma", "cell": {"a": 9.716, "b": 5.702, "c": 10.391}, "sites": [["Cs", "4c", 0.0132, 0.25, 0.1653], ["Na", "4c", 0.1339, 0.25, 0.5715], ["Re", "4c", 0.2938, 0.25, 0.8847], ["H", "4c", 0.1239, 0.25, 0.8625], ["H", "4c", 0.359, 0.25, 0.0338], ["H", "4c", 0.3975, 0.25, 0.7572], ["H", "8d", 0.0836, 0.5387, 0.3991], ["H", "8d", 0.2168, 0.0386, 0.9747], ["H", "8d", 0.2465, 0.0423, 0.7765]]}}, "notes_on_the_results": {"notes": ["Through its 12 H, Na shares faces with 4 Re, edges with 2 Na, and corners with 2 Na. Through its 9 H, Re shares faces with 4 Na. That count leaves out Cs.", "The relaxed crystal is itself among the listed phases, one built by analogy with a form of KNaReH₉.", "No moments survive from a start with parallel spins.", "The band gap is direct, at Γ."]}, "run_times": {"relaxation_and_ground_state": ["The learned potential PET-MAD, first guess at the structure, which DFT may not use (48 atoms): 20 s on 4 vCPUs (AMD EPYC).", "r²SCAN single point, 2 runs (48 atoms): 10 s (16 k-points, spin-polarised) and 10 s (72 k-points) on 16 vCPUs (Intel Xeon).", "r²SCAN single point (48 atoms, 12 k-points): 16 s on 4 vCPUs (Intel Xeon).", "r²SCAN relaxation (48 atoms, 16 k-points, 5 steps): 14 s on 16 vCPUs (Intel Xeon).", "r²SCAN single point with band energies, 2 runs (48 atoms, 16 k-points): 11 s (bands at 54 k-points) and 11 s (bands at 4 k-points) on 16 vCPUs (Intel Xeon).", "r²SCAN+SOC single point with band energies, 2 runs (48 atoms, 12 k-points): 16 s (bands at 12 k-points) and 24 s (with a search for the band edges over many further k-points) on 16 vCPUs (Intel Xeon).", "Together these used 28 vCPU-minutes."]}}